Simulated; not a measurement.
{"formula": "Ti3SeCl7", "space_group": "P3", "property": "band gap and magnetic moments under pressure", "method": {"name": "r²SCAN+U+rVV10 (U = 1.4 eV on Ti), from cells of slightly less and more volume with the shape and atoms relaxed, at 0 K", "program": "dft", "known_error": "In our tests of r²SCAN on nine mostly stiff crystals without moments, the gap's dE/d ln V was on average 1.0 eV from the measured one and its dE/dP 7 meV per GPa, though a soft crystal's error per GPa can be many times that, and those tests say nothing of a magnet's slopes."}, "notes": ["Its molecules, chains or layers are only weakly bound to one another, so the modulus, and any slope per GPa, is rough.", "The remaining notes are on the crystal's structure and ground state.", "In our tests on five chlorides and bromides, the gap in r²SCAN with a U was up to 1.5 eV too narrow.", "r²SCAN+U+rVV10 can choose the wrong magnetic order, or give one to a crystal that really has none.", "A U can give moments to a compound with one d electron that really has none, as it does the metal SrVO₃, and VO₂, whose ions really pair.", "With a U, an order of the d orbitals can distort a crystal far more than it really does."], "caution": "Some of these results are doubtful; see the notes after them.", "values": {"gap_slope_with_pressure_meV_per_GPa": -49.7, "gap_slope_with_log_volume_eV": 0.89, "least_direct_gap_slope_with_log_volume_eV": 0.59, "log_moment_slope_with_log_volume": 0.01, "hydrostatic_bulk_modulus_GPa": 17.8}, "structure": {"cell": {"a": 7.107, "c": 5.954}, "sites": [["Ti", "3d", 0.1595, 0.3195, 0], ["Se", "1a", 0, 0, 0.2667], ["Cl", "1b", "1/3", "2/3", 0.7569], ["Cl", "3d", 0.0112, 0.5022, 0.2188], ["Cl", "3d", 0.3246, 0.1701, 0.7636]], "relaxed_in": "r²SCAN+U+rVV10 (U = 1.4 eV on Ti)", "starting_structure": "a calculated one, made by putting other elements into a structure from the Materials Project or the Crystallography Open Database and relaxing it with the learned potential PET-OMat"}, "ground_state": {"method": "r²SCAN+U+rVV10", "program": "dft", "energy_above_hull_meV_per_atom": 10, "band_gap_eV": 1.52, "magnetic_order": "ferromagnetic", "kind_of_order_is_decided_in_this_method": false}, "notes_on_the_results": {"notes": ["With 2% less and more volume (steps of 0.02 in ln V), and the shape and atoms relaxed, in the same magnetic order, the pressure changes by +0.39 and −0.32 GPa, which is a bulk modulus of 17.8 GPa. Each 1% of volume changes a by 0.18% and c by 0.63%.", "The r²SCAN+U+rVV10 gap changes by −17 meV when squeezed and by +18 meV when stretched, so dE/d ln V is 0.89 eV and dE/dP is −49.7 meV per GPa.", "The least direct gap changes by −12 meV when squeezed and by +11 meV when stretched, so its dE/d ln V is 0.59 eV and its dE/dP is −33.0 meV per GPa.", "The integral of the spin density's size, which is 0.31 μB per atom, changes by −0.02% when squeezed and by +0.01% when stretched, so d ln m/d ln V is 0.01. The net moment doesn't change.", "A slope of under 1 eV in the volume is within the method's error, so even its sign is unsure.", "The remaining notes are on the crystal's structure and ground state.", "The crystal's relaxation began in space group P3m1 with 11 atoms in the primitive cell, and didn't keep that symmetry."]}, "run_times": {"this_property": ["r²SCAN+U+rVV10 relaxation in a fixed cell, 9 runs (22 atoms, 80 k-points, spin-polarised): from 56 s (1 step) to 7.6 min (5 steps) on 16 vCPUs, summing to 48 min.", "r²SCAN+U+rVV10 single point, 2 runs (11 atoms, spin-polarised): 32 s (150 k-points) and 37 s (180 k-points) on 16 vCPUs (Intel Xeon).", "r²SCAN+U+rVV10 single point with band energies, 3 runs (11 atoms, spin-polarised): from 62 s (150 k-points, bands at 40 k-points) to 90 s (180 k-points, bands at 71 k-points) on 16 vCPUs (Intel Xeon), summing to 3.6 min.", "Together these used 14 vCPU-hours."]}}